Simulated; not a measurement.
{"material": "amorphous SiO₂/largely crystalline HfO₂ with an oxide layer of In, at 10.9×10¹⁴ cations/cm²", "family": "thinner and thicker dipole layers between amorphous silica and largely crystalline hafnia", "design": {"dopant": "In", "codopant": null, "share": 50, "cations": 12}, "added_cations_1e14_per_cm2": {"In": 10.88}, "method": "Learned potentials made this structure. NEP89 quenched the two films, and PET-MAD relaxed them, and then, with every mass set to 25 u, melted the middle of the stack at 5000 K, held it at 3200 K for 4.5 ps, cooled it to 1400 K in 9 ps and then to 100 K, and relaxed it. r²SCAN at 500 eV (PAW, Γ point, dipole correction) then relaxed it for up to 12 steps, towards 0.12 eV/Å. Atoms tagged 0 stayed where the potentials put them, and those tagged 2 moved as one body. The undoped stacks' and crystalline oxides' values were calculated beforehand in the DFT code, with the same PAW files. A threshold shift is the vacuum step of a blank, which is the same stack with a layer of HfO₂, less this stack's. The blank's layer has as many cations as this one. What HSE06 adds to the blank is taken from a blank with eight. No cell was tested for whether bonds still join the silica to the hafnia.", "check_against_measurements": "At this dose the method failed its check. With La, Al and Y, mean shifts from the blank were 0.37 V off, where predicting no shift gives 0.29, though the three came out in the measured order. From the stack with no layer, which wasn't the check's zero, they were 0.20 V off. The measured values were interpolated or scaled from other doses, and the other elements and quantities are unchecked at this one. No measured shift was compared for In.", "limits": "There is no silicon channel, gate metal or fixed charge, and the layer was put at the interface by hand. The potentials have no explicit long-range electrostatics. PET-MAD's energies favour large dipoles more than r²SCAN's do, so it probably exaggerates differences between layers. The slab's free faces can set its gap. The melt's height is fixed by an assumed volume for each oxide, which the added thickness mostly repeats.", "note": "This is one small glass. Its step scatters from glass to glass by 0.6 to 1.2 V, depending on the layer, so only the mean of many is a prediction. A state's shares are as the DFT code divides it among the atoms, and another division would give other shares.", "zero_of_the_shifts": "The blank only adds HfO₂ to HfO₂, which should shift nothing, yet its vacuum step lies 0.41 ± 0.05 V from that of the stack with no layer, for an unknown cause. So the zero of these shifts is unsure by about that much, and those from the blank were mostly more negative than the measured ones. This layer's mean shift is negative from the blank and positive from the stack with no layer, so the calculation doesn't show which way it moves a threshold.", "threshold_shift_of_all_cells_V": {"mean": -0.212, "standard_error": 0.07, "cells": 126, "mean_from_the_stack_with_no_layer": 0.197}, "r2SCAN": {"vacuum_step_hafnia_less_silica_eV": -2.238, "slab_gap_eV": 2.411, "highest_filled_state_shares": {"Si": 0.01, "O": 0.96, "Hf": 0.0, "In": 0.03}, "lowest_empty_state_shares": {"Si": 0.02, "O": 0.58, "Hf": 0.03, "In": 0.37}, "threshold_shift_V": 0.123, "largest_force_left_eV_per_angstrom": 0.061, "dopants": {"In": {"effective_coordination_number": 5.11, "oxygen_bond_angstrom": 2.158, "share_of_its_oxygens_on_Si": 0.36, "share_of_its_oxygens_on_Hf": 0.56}}, "Si_O_Si_bridges": 42, "oxygens_on_one_Si": 12, "O_O_bonds": 0}, "structure_from_the_learned_potentials": {"cell_angstrom": [10.5, 10.5, 30.0], "elements": "Si O Si O Si O Si Si O O O Si O Si O O O Si O O O O Si O Si O O O O Si O O O O O O Si Si Si Si Si O O O O O Si O O O O O O O O O Si O O O Si Si O O O Si O Si O O Si Si O O Hf Hf O O Hf O Hf O O O O Hf Hf O Hf O Hf O O Hf O O O O O Hf O Hf O O O O Hf O O O O Hf O O Hf O O Hf Hf O O Hf O Hf Hf O Hf O O O Hf O O O Hf O O O O O O Hf Hf O O In O O O In O In In In O O In O O O In O O In O In O In In O In O O O", "tags": "010100001111110111111101100110010010111010000111100000100001010011010010121221122121122112221112211121211111221211112211122212121221221222121222111111111111111111111111111111", "positions_angstrom": [[3.743, 9.258, 7.201], [4.153, 5.571, 14.701], [0.996, 9.025, 6.359], [5.15, 2.701, 11.204], [5.669, 6.847, 7.367], [3.729, 0.395, 7.414], [1.188, 6.043, 6.04], [9.689, 3.949, 5.808], [8.338, 9.132, 12.566], [1.441, 5.177, 11.811], [9.172, 4.674, 12.004], [8.709, 1.325, 9.268], [1.542, 7.519, 10.289], [1.476, 3.92, 10.722], [6.398, 7.084, 8.792], [5.616, 7.094, 16.114], [5.592, 1.832, 13.872], [5.384, 5.53, 15.768], [0.346, 4.458, 9.706], [8.856, 0.1, 10.327], [6.75, 4.738, 15.248], [1.064, 2.356, 11.007], [3.985, 4.706, 6.161], [6.735, 0.667, 11.777], [1.95, 0.962, 11.111], [5.349, 4.508, 5.235], [6.988, 3.467, 7.069], [8.657, 2.693, 10.146], [0.603, 1.934, 14.654], [10.188, 5.199, 8.474], [9.614, 4.097, 7.436], [2.161, 0.786, 12.732], [8.946, 6.193, 8.758], [3.477, 3.138, 6.4], [3.312, 1.235, 10.281], [4.702, 2.614, 8.481], [6.085, 2.047, 12.374], [8.691, 7.56, 12.252], [4.084, 2.63, 10.003], [4.295, 1.884, 7.097], [8.103, 3.854, 11.139], [2.595, 9.152, 6.051], [4.532, 5.652, 7.411], [8.241, 4.316, 5.103], [0.747, 9.041, 7.97], [2.991, 3.848, 10.111], [1.298, 6.859, 11.772], [7.923, 7.305, 10.869], [10.287, 7.323, 12.192], [8.18, 1.117, 6.065], [0.695, 7.567, 5.692], [9.844, 1.242, 8.074], [0.072, 10.287, 5.871], [0.232, 5.026, 5.222], [1.448, 10.097, 10.347], [2.716, 5.594, 5.636], [6.854, 4.629, 5.918], [5.634, 1.477, 6.284], [7.288, 1.22, 8.476], [7.235, 3.239, 12.416], [9.772, 1.103, 6.423], [8.269, 0.115, 11.857], [5.046, 8.304, 6.864], [3.22, 8.6, 8.594], [7.196, 4.863, 10.204], [7.584, 6.339, 9.636], [6.85, 6.189, 6.427], [1.729, 8.835, 9.312], [0.929, 5.877, 7.651], [10.278, 2.436, 5.624], [2.088, 1.909, 13.96], [7.044, 1.832, 6.979], [6.9, 10.02, 18.748], [3.086, 3.09, 22.884], [5.544, 1.24, 19.213], [1.837, 6.582, 24.471], [5.94, 4.836, 24.894], [1.801, 8.408, 21.025], [2.96, 10.081, 20.733], [0.691, 4.833, 24.897], [1.838, 3.084, 24.471], [4.343, 1.333, 21.142], [8.335, 3.084, 22.885], [4.12, 2.92, 19.069], [5.312, 1.625, 17.021], [9.749, 8.332, 23.366], [7.087, 3.084, 24.471], [1.388, 1.823, 17.67], [3.033, 2.949, 20.802], [0.693, 8.333, 24.891], [4.5, 8.336, 23.366], [5.614, 10.086, 23.081], [4.196, 6.631, 19.175], [5.461, 4.927, 19.299], [9.5, 1.338, 21.219], [0.693, 1.335, 24.894], [8.334, 6.587, 22.884], [9.403, 4.791, 21.178], [5.118, 4.593, 17.138], [2.127, 5.216, 14.209], [3.134, 4.838, 24.843], [7.978, 6.582, 20.74], [0.363, 6.581, 23.081], [10.075, 0.068, 16.411], [1.53, 10.117, 19.204], [1.377, 6.299, 19.769], [8.146, 10.059, 20.742], [7.001, 8.382, 20.875], [0.365, 3.085, 23.08], [3.084, 10.084, 22.883], [9.497, 8.405, 21.269], [9.75, 4.832, 23.368], [2.19, 4.14, 16.062], [1.386, 3.481, 19.851], [0.408, 1.443, 19.552], [0.537, 8.264, 17.642], [8.384, 1.338, 24.842], [1.836, 10.083, 24.468], [0.32, 8.273, 19.634], [6.962, 1.292, 20.696], [3.367, 9.561, 16.274], [9.75, 1.335, 23.367], [5.942, 1.334, 24.896], [7.086, 6.585, 24.47], [8.084, 3.042, 20.674], [3.135, 8.334, 24.841], [3.032, 6.746, 20.788], [3.134, 1.336, 24.836], [4.276, 8.373, 21.226], [8.381, 4.836, 24.839], [4.5, 4.836, 23.367], [9.389, 6.723, 19.347], [8.385, 8.335, 24.843], [8.334, 10.086, 22.885], [10.475, 4.888, 19.388], [5.614, 3.085, 23.082], [3.085, 6.585, 22.884], [5.943, 8.337, 24.893], [6.845, 4.735, 20.856], [0.361, 10.084, 23.081], [1.795, 1.299, 21.02], [4.502, 1.334, 23.365], [7.088, 10.085, 24.472], [5.614, 6.587, 23.079], [1.882, 6.852, 15.532], [10.451, 6.744, 16.292], [8.659, 2.855, 15.654], [7.363, 10.277, 15.593], [4.318, 10.11, 19.191], [6.852, 3.1, 16.667], [2.437, 3.378, 13.407], [3.608, 7.872, 15.041], [3.35, 2.741, 16.97], [8.521, 9.538, 17.323], [9.453, 2.949, 19.192], [8.602, 7.761, 16.227], [0.254, 3.322, 16.235], [10.2, 4.956, 17.442], [2.338, 7.068, 12.991], [6.751, 3.136, 18.845], [1.539, 10.122, 16.988], [5.167, 8.994, 14.198], [4.036, 4.818, 21.082], [7.022, 8.213, 14.864], [6.7, 6.493, 19.078], [9.133, 0.921, 14.792], [3.111, 1.49, 15.186], [4.96, 0.332, 15.202], [5.547, 8.327, 19.29], [9.52, 10.088, 19.235], [8.518, 4.7, 13.972], [7.994, 6.809, 13.535], [10.473, 5.098, 14.725], [9.135, 1.061, 12.806]]}, "structure_after_r2SCAN": {"cell_angstrom": [10.5, 10.5, 30.0], "elements": "Si O Si O Si O Si Si O O O Si O Si O O O Si O O O O Si O Si O O O O Si O O O O O O Si Si Si Si Si O O O O O Si O O O O O O O O O Si O O O Si Si O O O Si O Si O O Si Si O O Hf Hf O O Hf O Hf O O O O Hf Hf O Hf O Hf O O Hf O O O O O Hf O Hf O O O O Hf O O O O Hf O O Hf O O Hf Hf O O Hf O Hf Hf O Hf O O O Hf O O O Hf O O O O O O Hf Hf O O In O O O In O In In In O O In O O O In O O In O In O In In O In O O O", "tags": "010100001111110111111101100110010010111010000111100000100001010011010010121221122121122112221112211121211111221211112211122212121221221222121222111111111111111111111111111111", "positions_angstrom": [[3.743, 9.258, 7.201], [4.248, 5.619, 14.405], [0.996, 9.025, 6.359], [5.168, 2.696, 11.198], [5.669, 6.847, 7.367], [3.729, 0.395, 7.414], [1.188, 6.043, 6.04], [9.689, 3.949, 5.808], [8.342, 9.136, 12.532], [1.462, 5.208, 11.77], [9.236, 4.711, 11.845], [8.708, 1.301, 9.236], [1.511, 7.485, 10.178], [1.498, 3.913, 10.7], [6.398, 7.084, 8.792], [5.673, 7.152, 15.865], [5.714, 1.97, 13.886], [5.45, 5.592, 15.5], [0.38, 4.45, 9.682], [8.802, 0.026, 10.237], [6.809, 4.796, 15.004], [1.075, 2.342, 10.946], [3.985, 4.706, 6.161], [6.759, 0.682, 11.812], [1.959, 0.948, 11.026], [5.349, 4.508, 5.235], [6.988, 3.467, 7.069], [8.694, 2.672, 10.096], [0.656, 2.033, 14.406], [10.188, 5.199, 8.474], [9.614, 4.097, 7.436], [2.203, 0.739, 12.63], [8.946, 6.193, 8.758], [3.477, 3.138, 6.4], [3.328, 1.233, 10.225], [4.702, 2.614, 8.481], [6.149, 2.102, 12.348], [8.741, 7.577, 12.172], [4.101, 2.634, 9.994], [4.295, 1.884, 7.097], [8.15, 3.863, 11.038], [2.595, 9.152, 6.051], [4.532, 5.652, 7.411], [8.241, 4.316, 5.103], [0.747, 9.041, 7.97], [3.019, 3.854, 10.118], [1.325, 6.89, 11.674], [7.948, 7.334, 10.813], [10.345, 7.392, 12.147], [8.18, 1.117, 6.065], [0.695, 7.567, 5.692], [9.844, 1.242, 8.074], [0.072, 10.287, 5.871], [0.232, 5.026, 5.222], [1.448, 10.08, 10.302], [2.716, 5.594, 5.636], [6.854, 4.629, 5.918], [5.634, 1.477, 6.284], [7.288, 1.22, 8.476], [7.32, 3.257, 12.336], [9.772, 1.103, 6.423], [8.28, 0.099, 11.774], [5.046, 8.304, 6.864], [3.22, 8.6, 8.594], [7.189, 4.858, 10.154], [7.583, 6.342, 9.612], [6.85, 6.189, 6.427], [1.73, 8.827, 9.272], [0.929, 5.877, 7.651], [10.278, 2.436, 5.624], [2.151, 1.934, 13.77], [7.044, 1.832, 6.979], [7.022, 10.076, 18.439], [3.204, 3.147, 22.515], [5.657, 1.283, 18.906], [1.955, 6.639, 24.101], [6.058, 4.894, 24.525], [1.93, 8.461, 20.664], [3.083, 10.127, 20.362], [0.808, 4.89, 24.528], [1.956, 3.142, 24.101], [4.463, 1.378, 20.786], [8.453, 3.141, 22.515], [4.216, 2.962, 18.745], [5.371, 1.63, 16.758], [9.867, 8.39, 22.997], [7.205, 3.142, 24.102], [1.481, 1.91, 17.387], [3.13, 3.002, 20.455], [0.811, 8.39, 24.522], [4.618, 8.394, 22.997], [5.732, 10.143, 22.712], [4.306, 6.668, 18.806], [5.563, 4.959, 18.958], [9.616, 1.41, 20.868], [0.81, 1.392, 24.524], [8.452, 6.645, 22.515], [9.505, 4.853, 20.82], [5.141, 4.623, 16.834], [2.226, 5.216, 13.99], [3.251, 4.895, 24.473], [8.079, 6.624, 20.378], [0.481, 6.638, 22.712], [10.184, 0.17, 16.143], [1.653, 10.168, 18.848], [1.493, 6.373, 19.398], [8.25, 10.103, 20.393], [7.112, 8.425, 20.511], [0.483, 3.142, 22.711], [3.202, 10.141, 22.514], [9.622, 8.478, 20.909], [9.868, 4.89, 22.998], [2.28, 4.178, 15.796], [1.481, 3.566, 19.568], [0.504, 1.488, 19.223], [0.607, 8.358, 17.295], [8.502, 1.395, 24.473], [1.954, 10.14, 24.098], [0.443, 8.318, 19.287], [7.088, 1.345, 20.367], [3.457, 9.548, 15.968], [9.868, 1.392, 22.997], [6.06, 1.392, 24.527], [7.204, 6.643, 24.1], [8.197, 3.091, 20.303], [3.252, 8.392, 24.472], [3.154, 6.797, 20.417], [3.252, 1.394, 24.466], [4.401, 8.416, 20.857], [8.499, 4.893, 24.47], [4.618, 4.893, 22.998], [9.494, 6.79, 19.003], [8.503, 8.392, 24.473], [8.452, 10.144, 22.516], [10.59, 4.958, 19.057], [5.732, 3.142, 22.713], [3.203, 6.642, 22.515], [6.061, 8.395, 24.524], [6.955, 4.776, 20.501], [0.479, 10.141, 22.711], [1.919, 1.343, 20.662], [4.62, 1.392, 22.996], [7.206, 10.142, 24.102], [5.731, 6.644, 22.71], [1.992, 6.865, 15.303], [10.536, 6.812, 15.981], [8.725, 2.934, 15.367], [7.44, 10.35, 15.354], [4.436, 10.147, 18.83], [6.853, 3.076, 16.272], [2.563, 3.361, 13.159], [3.661, 7.904, 14.67], [3.445, 2.804, 16.704], [8.651, 9.596, 17.028], [9.568, 3.009, 18.827], [8.683, 7.829, 15.954], [0.331, 3.375, 16.003], [10.283, 5.035, 17.133], [2.448, 7.152, 12.798], [6.852, 3.163, 18.489], [1.652, 10.196, 16.652], [5.255, 9.042, 13.908], [4.153, 4.872, 20.721], [7.085, 8.279, 14.634], [6.808, 6.524, 18.722], [9.207, 0.999, 14.557], [3.148, 1.494, 15.0], [5.017, 0.322, 15.001], [5.664, 8.36, 18.894], [9.64, 10.171, 18.909], [8.613, 4.714, 13.816], [8.056, 6.79, 13.42], [10.585, 5.143, 14.476], [9.262, 1.053, 12.583]]}, "run_times": ["melt and quench of 2 cells with the learned potential PET-MAD, 64 runs (174 atoms): 3,226 to 5,689 s each on 4 vCPUs (AMD EPYC, Intel Xeon).", "r²SCAN relaxation, 127 runs (174 atoms): 132 to 1,174 s each on 16 vCPUs (AMD EPYC, Intel Xeon).", "HSE06 single point, 4 runs (174 atoms): 539 to 1,012 s each on 16 vCPUs (AMD EPYC, Intel Xeon)."]}